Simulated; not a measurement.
{"material": "amorphous Ge₃₁Se₆₃Te₆", "family": "infrared chalcogenide glasses", "design": {"base": "Se", "second": "Ge", "second_percent": 31, "third": "Te", "third_percent": 6, "fourth": null, "fourth_percent": 0}, "nominal_atomic_percent": {"Ge": 31.0, "Se": 63.0, "Te": 6.0}, "method": "One cell of this glass, which learned potentials quenched from the melt and DFT then relaxed. One cell's values scatter about the glass's. The melts were cooled under a load, which was chosen to bring six trial glasses near their measured densities. So fast a quench leaves more disorder than a real glass has, and the composition may really crystallise or unmix. VASP then calculated the cells in r²SCAN+rVV10 at one k-point, without spin. A cell counts as relaxed if no force is over 0.15 eV/Å. A learned potential proposes how the ions follow a strain or a field, and directions in which it slides are pinned. That can leave one cell's modulus a fifth too high. The moduli are Voigt's averages, an upper bound. Neighbours are counted within 0.4 Å of the sum of their covalent radii but not across four-membered rings, and their means are over the atoms. The mean bond length averages each kind of bond's median. The formation energy is from the elements' crystals and molecules, whose runs had their own cutoff and k-meshes, with no correction. The electrons' responses are plain r²SCAN's. The spectrum is of independent electrons on a finer mesh, with the empty bands raised by HSE06's shift. Tauc's line is fitted where α is 100,000 to 400,000 per cm. The index is at 1550 nm, from that spectrum alone. The index leaves out the defects' absorption, below the Tauc gap or under 0.25 eV in r²SCAN. A nearly gapless cell's index can be a fifth from the others'.", "check_against_measurements": {"summary": "Against measurements on chalcogenide films and glasses, this method's mean error, and its root-mean-square error in a change, were: density 3% low and 4% (32 cases, and 1 with no value); Young's modulus 14% low and 20% (32 cases); index 7% high and 11% (18 cases); dielectric constant κ 4% high and 24% (8 cases, and 2 with no value); Tauc gap 22% low and 29% (27 cases). Over amorphous materials of all sorts, they were 1% high and 2% for 50 bond lengths, and 1% high and 13% for 53 coordination numbers. Between like materials the Tauc gap did no better than predicting no change. There were too few cases to judge dielectric constant κ. No formation energy or thermal conductivity was compared.", "properties": {"density": {"bar": "met", "least_change_taken_as_resolved": "10%"}, "Young's modulus": {"bar": "missed, with an error in a change of 20%, against a bar of 13% and 44% for predicting no change", "least_change_taken_as_resolved": "22%"}, "refractive index": {"bar": "missed, with an error in a change of 11%, against a bar of 3.5% and 22% for predicting no change", "least_change_taken_as_resolved": "13%"}, "mean bond length": {"bar": "missed, with an error in a change of 2.7% among films, against a bar of 2% and 22% for predicting no change", "least_change_taken_as_resolved": "4%"}, "mean coordination number": {"bar": "missed, with an error in a change of 13% (15% among films), against a bar of 10% and 69% for predicting no change", "least_change_taken_as_resolved": "17%"}}, "failed": {"Tauc gap, between like materials": "an error in a change of 29%, against a bar of 9% and 24% for predicting no change"}}, "atoms_in_the_cell": {"Ge": 31, "Se": 63, "Te": 6}, "density_g_per_cm3": 4.045, "youngs_modulus_gpa": 12.15, "mean_coordination": 2.62, "mean_bond_length_angstrom": 2.403, "formation_energy_ev_per_atom": -0.165, "bulk_modulus_gpa": 9.767, "shear_modulus_gpa": 4.7, "failures": [], "structure_from_the_learned_potential": {"cubic_cell_side_angstrom": 14.723, "positions_angstrom": {"Ge": [[2.476, 6.665, 5.55], [13.246, 8.824, 4.517], [8.82, 1.055, 10.381], [6.487, 1.713, 12.939], [4.235, 10.616, 14.206], [14.394, 3.027, 10.285], [12.684, 11.647, 3.71], [4.289, 2.085, 2.03], [1.693, 10.068, 5.894], [9.766, 7.576, 0.148], [4.722, 11.321, 7.377], [7.276, 4.143, 8.907], [10.187, 8.341, 9.185], [1.79, 3.85, 7.472], [0.209, 2.276, 2.334], [13.024, 2.719, 7.549], [7.638, 8.493, 11.799], [4.98, 4.11, 11.699], [0.735, 10.19, 13.714], [4.395, 4.162, 4.757], [5.959, 13.469, 0.784], [13.579, 12.086, 12.217], [9.862, 5.115, 7.606], [14.522, 2.292, 14.005], [7.077, 13.769, 4.239], [2.505, 3.772, 14.155], [10.097, 13.628, 3.874], [7.841, 10.692, 14.641], [11.627, 6.003, 2.693], [11.745, 0.448, 10.739], [7.478, 10.304, 8.368]], "Se": [[13.569, 0.894, 0.898], [12.832, 14.328, 12.675], [13.315, 3.101, 3.937], [1.201, 11.729, 11.922], [13.307, 11.001, 14.305], [2.859, 9.959, 7.967], [3.961, 3.085, 6.833], [0.992, 6.115, 7.322], [0.321, 2.296, 6.345], [7.664, 4.838, 6.694], [6.411, 10.067, 6.263], [4.575, 1.747, 11.586], [6.143, 1.156, 0.567], [9.211, 5.056, 9.929], [10.59, 2.476, 11.073], [0.454, 4.227, 0.709], [5.055, 13.339, 2.969], [13.605, 0.906, 9.235], [1.941, 1.622, 13.295], [7.078, 4.008, 12.867], [9.736, 9.785, 0.949], [14.306, 9.236, 6.619], [1.958, 3.112, 9.775], [1.787, 12.151, 4.9], [0.652, 7.907, 12.987], [8.514, 11.887, 4.194], [7.968, 0.02, 12.343], [10.785, 7.183, 7.041], [7.893, 10.783, 12.269], [2.255, 1.069, 2.782], [10.102, 13.919, 9.598], [5.982, 11.884, 9.328], [7.194, 1.765, 8.861], [9.449, 6.64, 3.457], [3.075, 5.355, 12.511], [12.16, 11.424, 10.456], [4.258, 4.144, 0.909], [12.042, 7.061, 0.603], [5.225, 5.138, 9.617], [5.626, 6.183, 4.547], [8.612, 0.675, 3.377], [7.235, 8.153, 9.453], [13.21, 4.602, 8.998], [11.583, 13.015, 2.127], [14.2, 10.114, 2.758], [2.266, 10.344, 0.791], [9.498, 7.161, 12.541], [11.708, 3.636, 2.29], [13.344, 6.47, 4.259], [4.616, 6.911, 6.537], [8.232, 12.953, 0.486], [2.269, 8.534, 4.16], [6.462, 14.397, 6.405], [4.505, 12.945, 13.731], [13.743, 13.085, 5.302], [11.205, 10.023, 4.691], [5.789, 7.5, 12.882], [5.805, 2.56, 3.756], [5.895, 9.882, 1.003], [13.417, 3.585, 12.359], [8.446, 6.037, 1.414], [2.264, 4.845, 4.0], [9.773, 10.603, 8.149]], "Te": [[3.96, 13.495, 6.149], [11.442, 14.058, 6.057], [12.995, 7.671, 12.132], [4.127, 9.192, 12.001], [10.69, 2.833, 6.532], [13.163, 9.156, 9.808]]}}, "structure_relaxed_by_dft": {"cubic_cell_side_angstrom": 14.86, "positions_angstrom": {"Ge": [[2.593, 6.481, 5.384], [13.481, 8.892, 4.553], [8.809, 1.171, 10.41], [6.596, 1.702, 13.207], [4.472, 10.926, 14.344], [14.421, 3.306, 10.331], [13.0, 11.776, 3.811], [3.57, 1.189, 1.674], [1.87, 9.943, 5.765], [9.877, 7.697, 0.223], [4.961, 11.194, 7.239], [7.203, 4.308, 9.098], [10.417, 8.466, 9.411], [1.746, 3.897, 7.551], [14.54, 2.363, 2.274], [13.036, 2.941, 7.61], [7.79, 8.547, 11.978], [4.956, 4.115, 11.965], [0.873, 10.488, 13.83], [4.06, 3.514, 4.658], [6.427, 13.804, 0.789], [13.798, 12.371, 12.284], [9.881, 5.221, 7.84], [14.414, 2.594, 14.035], [7.363, 13.842, 4.335], [2.467, 3.762, 14.44], [10.424, 13.81, 3.996], [8.095, 10.873, 14.742], [11.611, 6.206, 2.829], [11.775, 0.568, 10.757], [7.708, 10.319, 8.449]], "Se": [[13.166, 1.269, 0.639], [12.898, 14.572, 12.678], [13.011, 3.187, 3.902], [1.271, 11.931, 11.947], [13.599, 11.352, 14.426], [3.182, 9.675, 7.734], [3.845, 2.974, 6.993], [1.236, 6.225, 7.342], [0.141, 2.49, 6.374], [7.678, 5.108, 6.919], [6.768, 9.911, 6.319], [4.532, 1.768, 12.011], [6.595, 1.319, 0.676], [9.177, 5.109, 10.161], [10.588, 2.575, 11.17], [0.287, 4.354, 0.695], [5.488, 13.256, 2.905], [13.655, 1.148, 9.304], [1.655, 1.746, 13.389], [7.11, 4.035, 13.01], [9.952, 9.924, 0.944], [14.613, 9.245, 6.633], [1.854, 3.315, 9.915], [1.972, 12.023, 4.784], [0.711, 8.189, 13.121], [8.897, 12.03, 4.346], [7.963, 0.026, 12.282], [10.973, 7.206, 7.283], [8.159, 10.843, 12.357], [1.425, 1.235, 3.193], [10.145, 14.229, 9.539], [6.068, 11.815, 9.278], [7.123, 1.932, 8.962], [9.54, 7.116, 3.588], [3.138, 5.412, 12.863], [12.304, 11.641, 10.592], [4.082, 3.603, 1.155], [12.141, 7.12, 0.68], [5.113, 5.16, 9.842], [5.61, 5.285, 4.224], [8.871, 0.688, 3.546], [7.571, 8.171, 9.602], [13.258, 4.873, 8.999], [11.915, 13.194, 2.248], [14.446, 10.188, 2.792], [2.447, 10.69, 0.748], [9.518, 7.083, 12.815], [11.232, 3.863, 2.532], [13.446, 6.526, 4.305], [4.88, 6.559, 6.053], [8.64, 13.103, 0.378], [2.251, 8.36, 4.014], [6.633, 14.381, 6.483], [4.871, 13.237, 13.927], [14.123, 13.159, 5.393], [11.499, 10.165, 4.814], [5.799, 7.691, 12.941], [4.796, 1.464, 3.824], [6.132, 10.018, 0.911], [13.363, 3.859, 12.348], [8.495, 6.337, 1.63], [2.026, 4.598, 4.057], [10.003, 10.699, 8.331]], "Te": [[4.204, 13.358, 6.006], [11.837, 14.219, 6.154], [13.206, 8.045, 12.239], [4.303, 9.535, 12.111], [10.644, 2.939, 6.737], [13.412, 9.456, 9.878]]}}, "run_times": ["melt and quench on a learned NEP in LAMMPS, and an anneal on PET-MAD-S 1.6, 6 runs (100 atoms): 1,146 to 5,193 s each on 4 vCPUs (AMD EPYC, Intel Xeon).", "r²SCAN+rVV10 relaxation in VASP, 6 runs (100 atoms): 609 to 1,666 s each on 16 vCPUs (AMD EPYC, Intel Xeon).", "r²SCAN response to a field in VASP, 4 runs (100 atoms): 1,063 to 2,547 s each on 16 vCPUs (AMD EPYC, Intel Xeon).", "r²SCAN+rVV10 force constants in VASP, 4 runs (100 atoms): 454 to 828 s each on 16 vCPUs (AMD EPYC, Intel Xeon).", "r²SCAN+rVV10 elastic constants in VASP, 6 runs (100 atoms): 857 to 1,342 s each on 16 vCPUs (AMD EPYC).", "HSE06 levels in VASP, 4 runs (100 atoms): 148 to 234 s each on 16 vCPUs (AMD EPYC, Intel Xeon).", "r²SCAN optical spectrum in VASP, 4 runs (100 atoms): 426 to 684 s each on 16 vCPUs (AMD EPYC, Intel Xeon)."]}